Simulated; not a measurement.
{"formula": "CsLi2(OH)3", "space_group": "P2_1/m", "property": "band gap under pressure", "method": {"name": "r²SCAN, from cells of slightly less and more volume with the shape and atoms relaxed, at 0 K", "program": "dft", "known_error": "In our tests of r²SCAN on nine mostly stiff crystals without moments, the gap's dE/d ln V was on average 1.0 eV from the measured one and its dE/dP 7 meV per GPa, though a soft crystal's error per GPa can be many times that."}, "notes": ["The remaining notes are on the crystal's structure and ground state.", "The gap in r²SCAN is typically 20 to 30% too narrow, by our tests."], "caution": "The crystal's structure or ground state is in some doubt; see the notes after the results.", "values": {"gap_slope_with_pressure_meV_per_GPa": 240, "gap_slope_with_log_volume_eV": -6.17, "least_direct_gap_slope_with_log_volume_eV": -6.17, "hydrostatic_bulk_modulus_GPa": 25.7}, "structure": {"cell": {"a": 6.321, "b": 5.291, "c": 6.354, "beta": 106.16}, "sites": [["Cs", "2e", 0.1563, 0.25, 0.2747], ["Li", "4f", 0.3497, 0.0035, 0.8156], ["O", "2e", 0.1182, 0.25, 0.7881], ["O", "2e", 0.5977, 0.25, 0.9295], ["O", "2e", 0.6838, 0.25, 0.4093], ["H", "2e", -0.0066, 0.25, 0.6592], ["H", "2e", 0.6219, 0.25, 0.5312], ["H", "2e", 0.7307, 0.25, 0.8842]], "relaxed_in": "r²SCAN", "starting_structure": "a calculated one from the Materials Project"}, "ground_state": {"method": "r²SCAN", "program": "dft", "energy_above_hull_meV_per_atom": 0, "band_gap_eV": 5.12, "magnetic_order": "none"}, "notes_on_the_results": {"notes": ["With 2% less and more volume (steps of 0.02 in ln V), and the shape and atoms relaxed, the pressure changes by +0.54 and −0.49 GPa, which is a bulk modulus of 25.7 GPa. Each 1% of volume changes a by 0.59%, b by 0.11% and c by 0.40%, and the angles too.", "The r²SCAN gap changes by +127 meV when squeezed and by −120 meV when stretched, so dE/d ln V is −6.17 eV and dE/dP is 240.3 meV per GPa.", "The gap stays direct, so the least direct gap has nearly the same slope.", "The remaining notes are on the crystal's structure and ground state.", "Learned potentials relaxed some other structures of this formula and put them higher, and DFT didn't calculate them, so one may still be lower."]}, "run_times": {"this_property": ["r²SCAN relaxation in a fixed cell, 4 runs (18 atoms, 200 k-points): from 6 s (2 steps) to 14 s (4 steps) on 16 vCPUs, summing to 42 s.", "r²SCAN relaxation in a fixed cell (18 atoms, 200 k-points, 5 steps): 21 s on 4 vCPUs (AMD EPYC 9R45).", "r²SCAN relaxation in a fixed cell, 4 runs (18 atoms, 200 k-points): from 10 s to 12 s (both of those: 3 steps) on 16 vCPUs (AMD EPYC), summing to 44 s.", "r²SCAN single point with band energies, 3 runs (18 atoms, bands at 68 k-points): from 6 s (54 k-points) to 7 s (48 k-points) on 16 vCPUs (AMD EPYC), summing to 20 s.", "Together these used 30 vCPU-minutes."]}}